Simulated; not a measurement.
{"formula": "Mg3IrGa3Ge2", "space_group": "P-62m", "property": "optical response and colour of a metal", "method": {"name": "r²SCAN", "program": "dft", "known_error": "In our tests on 21 metals, its reflectance near 633 nm missed the measured one by 4 percentage points in the median, but by 19 to 28 in copper, TiN and AuAl₂, and in an earlier test by 38 in VN."}, "notes": ["The spectrum is that of independent particles, without local fields or spin–orbit coupling. The free electrons' damping isn't calculated, but taken as 0.1 eV. The transitions between bands are smeared by 0.1 eV, and their lifetimes, which would smooth peaks and dips, are left out.", "A reflectance is a flat surface's at normal incidence, and the colour is that of its mirror reflection in daylight. They and ε are means over polarisations. The film is free-standing and has that mean ε, and the sunlight is AM1.5G. The sphere is far smaller than the wavelength, and a value for a range is a mean over photon energy.", "The lowest plasmon is taken as the first energy at which ε₁ rises through zero with an ε₂ under 2, or under 5 if that zero is sharp. The strongest peak of energy loss can lie far higher. Over 8 eV ε₁ often grazes zero, so the plasmon can be many eV wide, and another zero could have counted. Its energy hasn't been tested against measurement."], "structure": {"cell": {"a": 6.798, "c": 3.937}, "sites": [["Mg", "3f", 0.3965, 0, 0], ["Ir", "1a", 0, 0, 0], ["Ga", "3g", 0.7554, 0, 0.5], ["Ge", "2d", "1/3", "2/3", 0.5]], "relaxed_in": "r²SCAN", "starting_structure": "a calculated one from the Alexandria database"}, "values": {"unscreened_plasma_energy_of_free_electrons_eV": 5.43, "least_unscreened_plasma_energy_over_polarisations_eV": 5.08, "polarisation_of_plasmon_and_onset": "along c", "lowest_plasmon_eV": 15.89, "interband_onset_eV": null, "reflectance_percent": {"450 nm": 56, "550 nm": 55, "633 nm": 51, "650 nm": 51}, "permittivity_at_633_nm": {"ε1": 9.3, "ε2": 21}, "interband_ε2": {"0.5 eV": 6.4, "0.75 eV": 5.9, "1 eV": 17, "1.25 eV": 20, "1.5 eV": 23, "2 eV": 21, "3 eV": 22, "5 eV": 7.7}, "colour_CIELAB": {"L*": 78, "a*": -1, "b*": -2, "C*": 2}, "sunlight_absorbed_by_an_opaque_piece_percent": 43, "daylight_through_a_10_nm_film_percent": 18, "width_of_hyperbolic_range_eV": 0.0, "absorption_of_a_small_sphere_in_water_um2_per_um3": {"400 to 700 nm": 10, "700 to 1350 nm": 5.8}, "mean_interband_ε2_from_800_to_2500_nm": 15}, "ground_state": {"method": "r²SCAN", "program": "dft", "energy_above_hull_meV_per_atom": 39, "magnetic_order": "none"}, "notes_on_the_results": {"notes": ["The free electrons' plasma energy is 5.43 eV (5.1 across c and 6.1 along c). The plasmon is given for light polarised along c, where the crystal conducts best. That polarisation's ε₁ first rises through zero at 1.15 eV, but with an ε₂ of 8.5 that is too damped to count as a plasmon. The lowest zero that is sharp, or has little loss, is the plasmon at 15.89 eV.", "Up to 8 eV, the mean ε₂ of the transitions between bands has a local peak of 25 at 2.4 eV. For light polarised along c, the ε₂ of the transitions between bands is already over 1 at 0.3 eV, the lowest energy that is looked at, so no onset is given. A clear window, in which it stays under 1 just above the plasmon, is looked for only where the plasmon lies under 5 eV.", "At 633 nm, by axis, ε is 14 + 22i across c and −0.11 + 19i along c. Depending on the polarisation, it reflects 50% across c and 53% along c, a contrast of 3 points.", "Between 0.5 and 5 eV, a small sphere of it in water absorbs with its most prominent peak at 1.10 eV, where its cross-section for each volume is 7.8 μm² per μm³ and ε is −3.9 + 7.4i for the polarisation that absorbs most. By 5 eV that cross-section has risen further, to 58. The sphere's plasmon needs ε₁ near −3.5 and a small ε₂.", "From 1.61 eV to 2.42 eV, ε₁ is negative for one polarisation and positive for another, and that is the widest of several such stretches. But to count as hyperbolic it has to be larger in size than ε₂ in both, and no such range is 0.05 eV wide. Within that stretch it comes nearest at 1.76 eV, where ε is 11 + 19i across c and −3.9 + 22i along c."]}, "run_times": {"this_property": ["r²SCAN single point with independent-particle optics (9 atoms, 539 k-points, 110 bands, k·p interpolation between the k-points): 88 s on 4 vCPUs (AMD EPYC)."]}}